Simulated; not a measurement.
{"formula": "HfS2", "space_group": "Fd-3m", "property": "lattice thermal conductivity", "of": {"temperature_K": 300}, "method": {"name": "the phonons' Boltzmann equation with three-phonon, four-phonon and isotope scattering, and wave-like tunnelling between branches, on forces from r²SCAN", "program": "The DFT code, phono3py 4.13 and FourPhonon 1.3, with our own scripts for the force constants", "known_error": "In our test of r²SCAN near 300 K on 44 crystals that are bonded in three dimensions, it lay typically 13% above single crystals' measured values and 50% above polycrystals', and one in ten was off by a factor of 2."}, "notes": ["The conductivity is a mean over directions, for the perfect lattice as it is at 0 K, whether or not that survives to this temperature.", "The force constants were fitted to the forces in 48 randomly displaced supercells, with Born charges found by perturbation theory with r²SCAN.", "The strongest bonds set the cubic forces' share, which says little of a loosely held atom.", "The carriers' medians are weighted by the heat that each mode carries, and that of the free path needn't be the product of the other two. These medians follow whichever modes still carry the heat, so more scattering can raise them.", "Branches are counted from the lowest at each wavevector.", "The phonons' mesh has 729 wavevectors, and a listed mode's share of the heat is that of all its equivalent wavevectors together. The modes nearest Γ also stand for the longer waves that the mesh misses, so their shares, and those of the lowest frequencies, depend on the mesh.", "Tunnelling between branches is in the conductivity, and is left out of the shares of the heat and of the medians.", "The grains' walls are taken to scatter every phonon.", "Wavevectors q are in the reciprocal axes of the conventional cell.", "The values leave out spin–orbit coupling."], "values": {"conductivity_W_per_m_K": 5.0, "isotopically_pure_conductivity_W_per_m_K": 5.0, "conductivity_in_100_nm_grains_W_per_m_K": 2.7, "frequency_below_which_heat_is_carried_in_100_nm_grains_cm-1": {"50%": 45, "90%": 86}, "percent_of_heat_by_the_lowest_three_branches_in_100_nm_grains": 63, "lattice_thermal_diffusivity_mm2_per_s": 3.1, "isochoric_heat_capacity_MJ_per_m3_K": 1.62, "heat_carriers": {"median_free_path_nm": 80, "median_speed_km_per_s": 2.0, "median_lifetime_ps": 34, "percent_of_heat_capacity_that_carries_half_the_heat": 0.6}, "frequency_below_which_heat_is_carried_cm-1": {"50%": 35, "90%": 69}, "percent_of_heat_by_frequency_cm-1": {"0 to 20": 26, "20 to 30": 21, "30 to 40": 15, "40 to 50": 12, "50 to 60": 7, "60 to 70": 10, "70 to 80": 3, "80 to 90": 1, "over 90": 5}, "percent_of_heat_by_branch": {"1": 24, "2": 31, "3": 24, "4": 5, "5": 4, "6": 5, "7 to 36": 7}, "modes_that_carry_the_most_heat": [{"branch": 3, "at": "q = (1/9, 1/9, 1/9)", "equivalent_wavevectors": 8, "frequency_cm-1": 26, "speed_km_per_s": 4.1, "lifetime_ps": 76, "percent_of_heat": 7.8}, {"branch": 2, "at": "q = (1/9, 1/9, 1/9)", "equivalent_wavevectors": 8, "frequency_cm-1": 13, "speed_km_per_s": 2.0, "lifetime_ps": 310, "percent_of_heat": 7.6}, {"branch": 1, "at": "q = (1/9, 1/9, 1/9)", "equivalent_wavevectors": 8, "frequency_cm-1": 13, "speed_km_per_s": 2.0, "lifetime_ps": 310, "percent_of_heat": 7.6}, {"branch": 3, "at": "q = (2/9, 0, 0)", "equivalent_wavevectors": 6, "frequency_cm-1": 27, "speed_km_per_s": 3.6, "lifetime_ps": 94, "percent_of_heat": 5.5}, {"branch": 2, "at": "q = (2/9, 0, 0)", "equivalent_wavevectors": 6, "frequency_cm-1": 18, "speed_km_per_s": 2.3, "lifetime_ps": 160, "percent_of_heat": 3.8}, {"branch": 1, "at": "q = (2/9, 0, 0)", "equivalent_wavevectors": 6, "frequency_cm-1": 18, "speed_km_per_s": 2.3, "lifetime_ps": 160, "percent_of_heat": 3.8}, {"branch": 3, "at": "q = (1/3, 1/9, 1/9)", "equivalent_wavevectors": 24, "frequency_cm-1": 44, "speed_km_per_s": 2.8, "lifetime_ps": 37, "percent_of_heat": 3.8}, {"branch": 1, "at": "q = (2/9, 2/9, 0)", "equivalent_wavevectors": 12, "frequency_cm-1": 19, "speed_km_per_s": 1.8, "lifetime_ps": 120, "percent_of_heat": 2.8}], "heat_capacity_weighted_anharmonic_linewidth_percent_of_frequency": 2.7, "cubic_forces_at_classical_thermal_displacements_percent_of_harmonic": 17, "four_phonon_percent_of_heat_carrying_phonons_scattering": 6, "tunnelling_percent_of_conductivity": 6}, "structure": {"origin_choice": 2, "cell": {"a": 10.359}, "sites": [["Hf", "16c", 0, 0, 0], ["S", "32e", 0.246, 0.246, 0.246]], "relaxed_in": "r²SCAN", "starting_structure": "a calculated one from the Alexandria database"}, "ground_state": {"method": "r²SCAN", "program": "dft", "energy_above_hull_meV_per_atom": 9, "magnetic_order": "none"}, "notes_on_the_results": {"notes": ["The conductivity would be 6% higher without four-phonon scattering, and unchanged in the relaxation-time approximation.", "Our own correction for the longest sound waves, which phono3py's mesh samples poorly, gives 16% of the conductivity.", "Tunnelling isn't calculated again for the mean values without four-phonon scattering, with one isotope of each element and in grains, but is held at 0.29 W/(m K).", "By the fitted force constants, the lowest optical mode at Γ is 52 cm⁻¹, with 91% of its kinetic energy on Hf; and the lowest mode of the waves that double the cell, at L, is 33 cm⁻¹, moving the atoms mostly across the wavevector, with 80% of its kinetic energy on Hf and 20% on S. Under 40 cm⁻¹ the fit can be off by tens of cm⁻¹, and can hide a weak instability.", "A separate calculation of its harmonic spectrum, by frozen waves, found no imaginary mode at its own wavevectors.", "The remaining notes are on the crystal's structure and ground state.", "The crystal lies 9 meV per atom above another structure of this formula, one from the Materials Project in space group P-3m1.", "At its size, the gap in r²SCAN is typically 20 to 40% too narrow, by our tests, and can be under half the real one."]}, "run_times": {"this_property": ["Drawing of randomly displaced supercells: 1 s on 4 vCPUs (Intel Xeon).", "r²SCAN single point, 46 runs: from 13 s (36 atoms, 12 k-points) to 45 s (60 atoms, 12 k-points) on 16 vCPUs (AMD EPYC), summing to 17 min.", "r²SCAN single point, 6 runs (36 atoms, 9 k-points): 32 to 38 s each on 4 vCPUs (AMD EPYC), summing to 3.5 min.", "r²SCAN DFPT permittivity and Born charges with their ground state (12 atoms, 5×5×5 k-mesh, further k-points of its own for the field's response): 22 s on 16 vCPUs (AMD EPYC).", "phono3py and FourPhonon, phonon Boltzmann transport with three-phonon scattering and randomly sampled four-phonon processes, after a fit of force constants to given forces (12 atoms, 729 three-phonon q-points): 61 s on 16 vCPUs (Intel Xeon).", "Together these used 5.2 vCPU-hours."]}}